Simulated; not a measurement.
{"title": "A matched pair for the selective deposition of Mo: MoO₂Cl₂, with IiPr as the inhibitor, on Mo(110) and on SiO₂", "precursor": "MoO₂Cl₂ [dichlorodioxomolybdenum]", "inhibitor": "IiPr [1,3-diisopropylimidazol-2-ylidene]", "series": ["Selective deposition: MoO₂Cl₂ [dichlorodioxomolybdenum], after each inhibitor, on two surfaces. The first is bare Mo(110), and the second is amorphous SiO₂ with 4.1 OH per nm²"], "method": "Plane-wave PAW DFT, on periodic slabs. Learned potentials quenched any glass and proposed the poses and paths, and r²SCAN+rVV10 refined the lowest, so it gives the structures, bond lengths and charges. The other functionals' energies are single points on those structures, with hybrids only where the slab has a gap. A lower pose or path may exist, and only a few sorts of first reaction were searched. On a layer those were up to three sorts at what is left of the surface, and one attack on the inhibitor.", "known_errors": "Such calculations failed our test of whether they predict a measured selectivity. A kinetic rule, which we fixed beforehand, turned their energies into a call of growth on one surface, on the other, or with no selectivity. It was right for 22 of 50 published cases (44%), where always saying “no selectivity” is right for 25. Of the 25 selective cases it got 6 and had 3 backwards, and it called 9 of the other 25 selective. Where all the functionals agreed it was right for 19 of 38. On 24 further cases it got 11, as does that same guess. This tests the slabs, the energies and that rule together, and says nothing of any one energy's accuracy. The simpler comparisons of rates that are given here weren't tested themselves, and neither they nor the methods' agreement should be read as a forecast of whether or where a film grows. Each surface is one small, ideal patch, which is taken to stay as it is. A rate is that of the most reactive site that was found, however scarce, so a face with few such sites can seem as reactive as one with many. Steps, grain boundaries, dirt, later reactions, the precursor's decomposition in the gas and the growth of nuclei are left out, so a ratio of first steps' rates isn't a film's selectivity. This method's transition states missed our check against measurements: r²SCAN+rVV10 put 18 of 19, mostly of small molecules on silicon and metals, lower against the gas than experiments do, and was off by 0.38 eV on average (76% of their mean size, or 3.7 decades in a rate at 250 °C), and rev-vdW-DF2 by 0.30 eV (59%). A second check judged r²SCAN+rVV10's mean errors by pass marks that we fixed beforehand. Its measurements are mostly of small molecules, and its desorptions mostly of weakly bound ones, near 200 K. The 55 free-energy barriers to desorption from metals were 22% off, mostly too high, which passes, but is no better than guessing one value for all (rev-vdW-DF2 was 30% off, mostly too low, and misses). Without Au and Ag r²SCAN+rVV10's error is 32%, which would miss. The 31 on bare oxides and graphite were 18% off, which passes (rev-vdW-DF2 was 29% off, and misses). The 20 prefactors of desorption were 1.5 decades off, mostly too high, which only just passes, but is no better than guessing one value for all. The 16 free-energy barriers to a first reaction on metals were 26% off, mostly too low, which misses (rev-vdW-DF2 was 26% off, mostly too low, and misses). The 14 free-energy barriers to a layer's decomposition on metals were 51% off, mostly too high, which misses, and is no better than guessing one value for all (rev-vdW-DF2 was 50% off, and misses). The worst was four times too high, in a perfect layer that left its fragments no free site, and 3 more layers gave no value. The 10 chances that a precursor reacts at a collision were 4.2 decades off, too high in 8, which misses, and is no better than guessing one value for all (rev-vdW-DF2 was 4.0 decades off, too high in 8, and misses). About half of those references are our estimates from the dose that saturates a face, whereas the calculation is for its best site. The 12 chances that H₂ or CH₄ reacts at a collision with a metal were 1.6 decades off, too high in 12, which passes (rev-vdW-DF2 was 1.0 decades off, too high in 10, and passes). The 43 full layers' densities were 27% off, which misses. On metals the outcome was right for 42 of 43 molecules that react on heating, and 18 of 27 that leave whole, which misses. Another 5 of its slowest cases hadn't ended. No rate was checked for a precursor of Mo, Ru or Hf, on a native oxide, or for any precursor on a layer. The SiO₂ slab isn't in its lowest form. The values here count from the slab as it was prepared, unless they say otherwise.", "definitions": "Energies are electronic ones, in eV, with no zero-point term. A binding energy, a top and a reaction energy count from the surface and the molecule apart, and are negative where they lie lower. A reaction's top is its highest saddle, or what stands in for one, and its products may lie higher still. Its barrier is that top above the whole molecule's bound state, as it's given. No barrier was searched between that state and the gas or a path's start, so the desorption barrier is taken as the binding's size. A reaction's values are those of the site where its path was followed, and its product may lie lower at another. A table of the fastest reaction's rates takes each method's own fastest at each temperature. But on a layer each reaction's way in from the gas was followed too, and gives the top where it's the harder step. A star marks what is bound to the surface, and ·H a molecule or ligand that has taken up a hydrogen.", "rates": {"about": "Rates are by transition-state theory, from each named method's energies on r²SCAN+rVV10's structures, with a value for each temperature. The spread is the range of the methods' logarithms. rev-vdW-DF2 and optB88-vdW are close kin, so their agreement shows little. Gases are ideal, with their translation, rigid rotation, symmetry number and spin. Calculated vibrations are r²SCAN+rVV10's harmonic ones, of the whole molecule and of the surface's light atoms that it engages. A small imaginary one counts as real, and any under 50 cm⁻¹ is raised to that. Vibrations from the clean face are r²SCAN+rVV10's harmonic ones for the same sort of state without the inhibitor, so they leave out any entropy that crowding takes. Estimated vibrations come from a rule of ours, which turns a gas's rigid motions into soft vibrations and is fitted to calculated ones, so their prefactors are only typical ones. On 919 calculated states, most of them outside that fit, it misses the free energy's thermal part by 12% on average (about 13-fold in a rate at 280 °C), and by far more with bulky ligands, so it's shifted to match a like calculated state where there is one. Every site is taken to cover 0.2 nm², to match the calculated one, to ignore its neighbours and to trap each molecule that strikes it while it's empty. Desorption follows from that by detailed balance. “At once” marks a constant over kT/h, about 10¹³ s⁻¹, where this theory fails and no spread is given. A reaction's rate is how fast an unreacted site is converted for good, if that were its only reaction. A product can fall back until its by-product leaves, or until a further step uses it up, which is assumed to take a second. Only the time that a site spends unreacted is counted, so a rate can exceed that step's. A reaction with no barrier, whose product lies below the bound molecule, is taken straight from the gas, with no wait as that molecule, so its rate is an upper limit. An H atom that splits off an arriving molecule on a metal is assumed not to return. The rate includes the wait for a molecule, so it can't exceed the collisions, and methods that all reach that limit may still differ on the barrier. Tunnelling, other conformers and a weakly bound molecule's free gliding are left out, so the spread isn't the whole error. These are single steps on an ideal face, and not rates of growth.", "celsius": [250, 400, 550], "pressures_Pa": {"precursor": 10, "inhibitor": 100}}, "surfaces": {"Mo(110)": {"is": "bare Mo(110)", "work_function_eV": {"r²SCAN+rVV10": 4.74}}, "SiO₂": {"is": "amorphous SiO₂ with 4.1 OH per nm²", "note": "This is one patch of 1.5 nm² of one glass, whose sites differ from each other and from other patches'. It has strained small rings, and hollows about 5 Å deep.", "slab's_band_edges_from_the_vacuum_eV": {"r²SCAN+rVV10": {"highest_filled": -8.15, "lowest_empty": -1.93}, "HSE06-D3(BJ)": {"highest_filled": -9.09, "lowest_empty": -1.75}}}}, "precursor_on_the_clean_surfaces": {"Mo(110)": {"cell": "1.12 nm², 64 atoms before the gas, 3×3 k-points and 540 eV", "doubts": ["Some of these results are doubtful; see the notes after them."], "whole_molecule": {"held_by": "4 bonds between its Mo and the face's Mo, 4 bonds between its O and the face's Mo and 5 bonds between its Cl and the face's Mo", "shortest_distances_Å": {"its Mo to the face's Mo": 2.39, "its O to the face's Mo": 1.91, "its Cl to the face's Mo": 2.51}, "its_most_stretched_bond": "Mo–Cl, by 27%", "bader_charge_of_the_bound_molecule_e": -2.42, "binding_energy_eV": {"r²SCAN+rVV10": -5.06, "rev-vdW-DF2": -4.54, "optB88-vdW": -4.52, "spread": "0.54 eV (11%)"}, "vibrations": "calculated", "desorption": {"log10_prefactor_per_second_at_400_C": 17.6, "log10_rate_constant_per_second": {"r²SCAN+rVV10": [-30.1, -19.5, -12.7], "rev-vdW-DF2": [-25.1, -15.5, -9.5], "optB88-vdW": [-24.9, -15.4, -9.4], "spread": [5.2, 4.1, 3.3]}}}, "fastest_reaction_by_r²SCAN+rVV10_at_400_C": {"equation": "MoO₂Cl₂ → MoO₂Cl* + Cl*", "doubts": ["Some of these results are doubtful; see the notes after them."], "sort": "scission of its Mo–Cl bond", "bader_charge_of_the_gas's_atoms_at_its_end_e": -2.71, "vibrations": "calculated", "notes_on_the_results": {"doubts": ["No barrier was found on the path to its product, so its rate is an upper limit.", "Its reaction energy is that of a lower form of the product, to which no way was calculated."]}}, "other_reactions": [{"equation": "MoO₂Cl₂ → MoOCl* + O* + Cl*, in which further bonds part too", "doubts": ["Some of these results are doubtful; see the notes after them."], "notes_on_the_results": {"doubts": ["Another proposed path, which might be lower, came to nothing in DFT.", "One of its bonds parts where no saddle was located, so its saddle is that of another stage.", "Bonds other than its own changed too, and the energies include that."]}}], "notes_on_the_results": {"doubts": ["The bound molecule has a bond far longer than in the gas (Mo–Cl, by 27%), so it's only loosely called whole.", "The single point of the bound molecule has a force of 0.18 eV/Å, where the run that made its structure had 0.02. That run had no spin, and the single point has moments."]}}, "SiO₂": "It isn't given here."}, "inhibitor_on_the_clean_surfaces": {"Mo(110)": {"cell": "1.12 nm², 64 atoms before the gas, 3×3 k-points and 510 eV", "whole_molecule": {"held_by": "7 bonds between its C and the face's Mo and 2 bonds between its N and the face's Mo", "shortest_distances_Å": {"its C to the face's Mo": 2.13, "its N to the face's Mo": 2.11}, "its_most_stretched_bond": "C–N, by 8%", "bader_charge_of_the_bound_molecule_e": -1.19, "binding_energy_eV": {"r²SCAN+rVV10": -3.86, "rev-vdW-DF2": -3.52, "optB88-vdW": -3.43, "spread": "0.43 eV (11%)"}, "vibrations": "calculated", "desorption": {"log10_prefactor_per_second_at_400_C": 19.1, "log10_rate_constant_per_second": {"r²SCAN+rVV10": [-18.0, -9.7, -4.5], "rev-vdW-DF2": [-14.7, -7.1, -2.4], "optB88-vdW": [-13.8, -6.4, -1.8], "spread": [4.2, 3.3, 2.7]}}}, "fastest_reaction_by_r²SCAN+rVV10_at_400_C": {"equation": "IiPr → C₉H₁₅N₂* + H*, by C–H scission", "doubts": ["Some of these results are doubtful; see the notes after them."], "sort": "scission of one of its C–H bonds", "lengths_at_its_top_Å": {"C–H, parting": 1.51}, "bader_charge_of_the_gas's_atoms_at_its_end_e": -2.02, "vibrations": "calculated", "log10_prefactor_per_second_at_400_C": 12.4, "notes_on_the_results": {"doubts": ["By r²SCAN+rVV10 at 400 °C its H could return within a second, so its rate holds only if that H is carried off.", "Its reaction energy is that of a lower form of the product, to which no way was calculated."]}}}, "SiO₂": {"cell": "1.45 nm², 101 atoms before the gas, 1×1 k-points and 540 eV", "whole_molecule": {"held_by": "1 bond between its C and the face's Si", "shortest_distances_Å": {"its C to the face's Si": 1.94}, "bader_charge_of_the_bound_molecule_e": 0.11, "binding_energy_eV": {"r²SCAN+rVV10": -1.64, "rev-vdW-DF2": -1.61, "optB88-vdW": -1.89, "HSE06-D3(BJ)": -1.73, "ωB97M-V": -1.66, "spread": "0.28 eV (17%)"}, "vibrations": "calculated", "desorption": {"log10_prefactor_per_second_at_400_C": 18.1, "log10_rate_constant_per_second": {"r²SCAN+rVV10": [3.9, 7.1, 9.1], "rev-vdW-DF2": [4.2, 7.4, 9.3], "optB88-vdW": [1.5, 5.2, 7.6], "HSE06-D3(BJ)": [3.1, 6.5, 8.6], "ωB97M-V": [3.8, 7.0, 9.0], "spread": [2.7, 2.2, 1.7]}}}, "fastest_reaction_by_r²SCAN+rVV10_at_400_C": {"equation": "O–H* + IiPr → O* and (IiPr·H)*", "doubts": ["Some of these results are doubtful; see the notes after them."], "sort": "protonation of its carbene by the face's O–H", "bader_charge_of_the_gas's_atoms_at_its_end_e": 0.7, "reaction_energy_eV": {"r²SCAN+rVV10": -2.43, "rev-vdW-DF2": -2.38, "optB88-vdW": -2.75, "HSE06-D3(BJ)": -2.48, "ωB97M-V": -2.36, "spread": "0.39 eV (16%)"}, "vibrations": "calculated", "notes_on_the_results": {"doubts": ["No barrier was found on the path to its product. By r²SCAN+rVV10 at 400 °C its product mostly falls back, so its rate rests on the assumed further step, and would be higher if that is quicker."]}}}}, "inhibitor_layers": {"Mo(110)": {"form": "a layer of C₉H₁₅N₂ from IiPr, held by C–Mo and N–Mo bonds (IiPr → C₉H₁₅N₂* + ½ H₂)", "doubts": ["Some of these results are doubtful; see the notes after them."], "molecules_in_the_cell": 3, "molecules_per_nm2": 2.0, "height_Å": 5.3, "bonds_to_the_face": {"C–Mo": {"for_each_molecule": 8.7, "mean_Å": 2.4}, "N–Mo": {"for_each_molecule": 2.0, "mean_Å": 2.11}}, "share_of_the_face_hidden_from_above": 0.93, "widest_opening_from_above_Å": 1.4, "widest_opening_with_one_missing_Å": 5.8, "energy_of_adding_the_first_eV": {"r²SCAN+rVV10": -3.7, "rev-vdW-DF2": -3.42, "optB88-vdW": -3.27, "spread": "0.43 eV (12%)"}, "notes_on_the_results": {"doubts": ["The program warned of the cell with 4 molecules (density in vacuum)."]}}, "SiO₂": {"form": "a layer of C₉H₁₇N₂ from IiPr, in place of some of the face's H (IiPr + H* → C₉H₁₇N₂*)", "doubts": ["Some of these results are doubtful; see the notes after them."], "molecules_in_the_cell": 1, "molecules_per_nm2": 0.7, "height_Å": 3.5, "share_of_the_face_hidden_from_above": 0.36, "widest_opening_from_above_Å": 8.3, "face's_protons_left_in_the_cell": {"O–H": 5}, "energy_of_adding_the_first_eV": {"r²SCAN+rVV10": -2.48, "rev-vdW-DF2": -2.45, "optB88-vdW": -2.82, "HSE06-D3(BJ)": -2.54, "ωB97M-V": -2.44, "spread": "0.38 eV (15%)"}, "notes_on_the_results": {"doubts": ["The layer that we call full hides 36% of the face, not counting the face's own groups, and has an opening 8.3 Å wide. One more molecule can be added, and only our criterion on its energy stops the layer there."]}}}, "precursor_on_a_full_layer": {"SiO₂": {"note": "These take the layer as given, though r²SCAN+rVV10 doesn't show it to stay at 400 or 550 °C.", "cell": "1.45 nm², with 128 atoms in the slab and its layer, 1×1 k-points and a cutoff of 540 eV", "not_searched": ["No attack on the inhibitor was searched, since none of the usual sorts suits it and this precursor."], "whole_molecule": {"held_by": "bonding of its Mo to the face's O and hydrogen bonding of its Cl to the face's H", "shortest_distances_Å": {"its Cl to the face's H": 1.97, "its Mo to the face's O": 1.94}, "height_of_its_Mo_above_the_undisturbed_layer's_highest_heavy_atom_Å": -1.0, "bader_charge_of_the_bound_molecule_e": -0.26, "binding_energy_eV": {"r²SCAN+rVV10": -1.64, "rev-vdW-DF2": -1.3, "optB88-vdW": -1.51, "HSE06-D3(BJ)": -1.65, "ωB97M-V": -1.73, "spread": "0.43 eV (26%)"}, "vibrations": "estimated", "desorption": {"log10_prefactor_per_second_at_400_C": 17.3, "log10_rate_constant_per_second": {"r²SCAN+rVV10": [2.8, 6.1, 8.1], "rev-vdW-DF2": [6.1, 8.6, 10.2], "optB88-vdW": [4.1, 7.1, 8.9], "HSE06-D3(BJ)": [2.8, 6.1, 8.1], "ωB97M-V": [2.0, 5.4, 7.6], "spread": [4.1, 3.2, 2.6]}}}}}, "precursor_on_a_layer_with_one_molecule_missing": {"Mo(110)": {"cell": "1.54 nm², with 140 atoms in the slab and its layer, 2×2 k-points and a cutoff of 540 eV", "not_searched": ["No further reaction was searched, since in the learned potential the precursor reacts freely with the face itself."], "whole_molecule": "No adsorbed state in which it stays whole is given.", "fastest_reaction_by_r²SCAN+rVV10_at_400_C": {"equation": "MoO₂Cl₂ → MoO₂Cl* + Cl*", "doubts": ["Some of these results are doubtful; see the notes after them."], "sort": "scission of its Mo–Cl bond", "vibrations": "from the clean face", "notes_on_the_results": {"doubts": ["No barrier was found on the path to its product, so its rate is an upper limit.", "That nothing hinders its way from the gas is the learned potential's finding alone."]}}, "other_reactions": [{"equation": "MoO₂Cl₂ → its products* (Mo–Cl parted)", "doubts": ["Some of these results are doubtful; see the notes after them."], "notes_on_the_results": {"doubts": ["No barrier was found.", "That nothing hinders its way from the gas is the learned potential's finding alone."]}}], "notes_on_the_results": {"doubts": ["No sound bound state of the whole precursor was found, but a pose reacted as DFT relaxed it."]}}, "SiO₂": "The cell holds one molecule, so this is the clean surface."}, "comparison": {"about": "These are calculated steps on ideal slabs, and no forecast of whether or where a film grows, even where the methods agree. A rule that we built on such steps called 22 of 50 published cases of selective deposition rightly (44%), where always saying “no selectivity” gets 25. What follows comes from the same states as the rates above. The precursor's uptake is how often an empty site gains it for at least a second. Where the bound molecule stays that long, every collision is assumed to count, less any that a calculated saddle before that state turns back. Otherwise it's the collisions times the chance of its likeliest reaction that leaves its central atom there. It has a range where a product can fall back or carry that atom off, or where the whole molecule, if it ignored its neighbours, would fill most sites but leaves within a second, as the further step that uses that state up takes a second or no time. Where r²SCAN+rVV10 has a by-product leave within that second, its calculated exit is the further step, and gives no range. By our own criterion the inhibitor stays where a lone molecule takes the layer's form within 100 s at 100 Pa, and then can't return to the gas within a second. A form that loses an H to a metal, or an acidic one to a bare metallic nitride's N or a metal's adsorbed O (whose hop to the metal is assumed), stays instead unless it's over 0.2 eV uphill in free energy, with that H adsorbed or gone as H₂ at 0.1 Pa, and always where we lack the H's energy. The layer is then taken to be complete, unless heat removes one of its molecules, or takes one over the top of a scission on a metal (other than a β hydrogen's), within a second, which may only thin it, and the precursor then has no rate. Nor has it where a form that wouldn't last crosses such a top, or loses one of two fragments other than H, sooner than it returns to the gas. Otherwise, where no form stays the surface is taken to be clean, though a few molecules may still break there, and where only another form does, whose layer wasn't calculated, the precursor has no rate. A layer is full by our own cut-off on what a further molecule gains, and a missing molecule's site is as it was before the inhibitor came. Further bonds, cross-links and reactions of a molecule's leftover ligands are left out, and only a few sorts of loss were searched. A form that has given off a by-product is assumed not to return, though on a hydroxylated oxide it might, by taking a neighbouring OH's proton.", "the_inhibitor's_fate": {"Mo(110)": {"note": "These leave out its decomposition, which has no calculated rate.", "r²SCAN+rVV10": ["stays unless it decomposes", "stays unless it decomposes", "stays unless it decomposes"], "rev-vdW-DF2": ["stays unless it decomposes", "stays unless it decomposes", "stays unless it decomposes"], "optB88-vdW": ["stays unless it decomposes", "stays unless it decomposes", "stays unless it decomposes"]}, "SiO₂": {"note": "These leave out its decomposition, which has no calculated rate.", "r²SCAN+rVV10": ["stays", "doesn't stay", "doesn't stay"], "rev-vdW-DF2": ["stays", "doesn't stay", "doesn't stay"], "optB88-vdW": ["stays", "stays", "doesn't stay"], "HSE06-D3(BJ)": ["stays", "doesn't stay", "doesn't stay"], "ωB97M-V": ["stays", "doesn't stay", "doesn't stay"]}}, "at_400_C": {"the inhibitor": "By r²SCAN+rVV10, on Mo(110) the inhibitor stays unless it decomposes, and on SiO₂ it doesn't stay. On Mo(110) no rate is given for the layer's loss by heat or H₂. By optB88-vdW, on SiO₂ it stays. The film's own surface is like Mo(110), so in this model further doses of the inhibitor would fare on the film as they do there."}}, "run_times": {"about": "Measured hours of all the calculations that this pair draws on, most of which other records share. A card is a GPU.", "programs": ["dft", "dft", "PET-MAD-S 1.6.0", "simple-dftd3 1.7"], "r²SCAN+rVV10": {"core_hours": 931.45}, "rev-vdW-DF2": {"core_hours": 150.0}, "optB88-vdW": {"core_hours": 106.1}, "HSE06-D3(BJ)": {"core_hours": 14.66, "card_hours": 0.01}, "ωB97M-V": {"core_hours": 38.48, "card_hours": 0.02}, "searches, and other runs": {"core_hours": 218.2, "card_hours": 0.11}}}